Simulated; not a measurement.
{"formula": "Ag8Au2Sn", "space_group": "C2/m", "property": "Mössbauer parameters", "of": {"nucleus": "197Au"}, "method": {"name": "r²SCAN", "program": "dft", "known_error": "Those of linear gold(I) were 11 to 38% too small, and those of square-planar gold(III) up to 1.9 mm/s off, most of all where the measured one is near zero."}, "notes": ["Spin–orbit coupling is left out, which can move the gradients at and beside Au and Sn. In our tests it moved some heavy elements' by next to nothing, and Bi's in Bi₂Se₃ by over half."], "structure": {"cell": {"a": 14.898, "b": 4.17, "c": 6.572, "beta": 105.68}, "sites": [["Ag", "4i", 0.0921, 0, 0.4583], ["Ag", "4i", 0.1833, 0, 0.9105], ["Ag", "4i", 0.3602, 0, 0.8127], ["Ag", "4i", 0.4533, 0, 0.277], ["Au", "4i", 0.2739, 0, 0.3632], ["Sn", "2a", 0, 0, 0]], "relaxed_in": "r²SCAN", "starting_structure": "a calculated one from the Alexandria database"}, "values": {"sites": {"Au": {"isomer_shift_mm_per_s": null, "quadrupole_splitting_mm_per_s": 0.36, "Vzz_1e21_V_per_m2": 3.4, "asymmetry": 0.02, "Vzz_axis": "at 43° to its shortest bond (to Ag)"}}}, "ground_state": {"method": "r²SCAN", "program": "dft", "energy_above_hull_meV_per_atom": 28, "magnetic_order": "none"}, "notes_on_the_results": {"notes": ["The parameters are for atoms at rest. Velocities are for the γ ray of 77.3 keV. The splitting has the sign of eQVzz, for the ground level's tabulated quadrupole moment Q of +547 mb (Stone, IAEA, INDC(NDS)-0833, 2021).", "At Au the isomer shift comes out as +1.08 mm/s.", "At Au, a coarser mesh of k-points changes the quadrupole splitting by 0.06 mm/s.", "By Löwdin's projections in the DFT code, Au's d orbitals hold 9.80 electrons, and dxy + dx²−y² − (dxz + dyz)/2 − dz² is 0.00, with z along the axis of Vzz. These counts move charge from anions to cations, so they compare only between sites with like neighbours, and to about 0.03 electron. A positive imbalance makes Vzz more positive, but uneven p orbitals, which aren't counted, often outweigh it.", "The isomer shift is against a source in Pt, from the density at the nucleus by a straight line that is fitted to the measured shifts of 12 sites. It misses those by nearly a fifth of their range, so the shift isn't given as a value."]}, "run_times": {"this_property": ["r²SCAN single point with electric field gradients (11 atoms, 1,024 k-points): 72 s on 16 vCPUs (Intel Xeon).", "r²SCAN single point with electric field gradients on a coarser k-mesh as a check (11 atoms, 450 k-points): 1.9 min on 4 vCPUs (Intel Xeon).", "r²SCAN single point (11 atoms, 450 k-points): 21 s on 16 vCPUs (AMD EPYC).", "Together these used 32 vCPU-minutes."]}}